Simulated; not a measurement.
{"formula": "Ba(O2)3", "space_group": "Pbca", "property": "orbital make-up of the electronic states", "method": {"name": "r²SCAN, with Löwdin's projections of the states", "program": "our DFT code", "known_error": "In our tests on 61 crystals, our DFT code and VASP agreed within 0.05 eV on a centre and 1 point on a share nine times in ten, but another choice of orbitals often changes a share by 10 to 60% of itself, and typically moves a centre by 0.1 eV, or by 0.3 for an early metal's d and 0.7 for a metal's p."}, "notes": ["Our DFT code projects the states on free atoms' orbitals, made orthogonal by Löwdin's method, and our own script averages over energy, so counts and shares are approximate.", "A shell's centre is the mean energy of the middle 80% of its filled states, over all its element's atoms, and its marks are the means around their 10% and 90% points. Its count includes its share of the bonds, so a formally empty shell has one too.", "What a shell has below the lowest energy that is counted, as in the 2s bands of N, O and F, is left out, so its count can be short.", "Energies are from the Fermi level, and states are counted down to −12 eV, or −17 for Ba 5p. A shell may have gaps between its marks, so its centre is a mean and needn't be a level. Weight in a distant band can pull a mark far out, and the centre too.", "Densities of states are of both spins, and are converged to about 5%, except beside narrow peaks and in dips. Those at the Fermi level are averaged over about 0.1 eV, so beside a steep edge they take in its tail.", "The rest of the states lies in shells that aren't named, such as most elements' outer s, or in no orbital, as between the atoms. Most metals' empty p shells aren't projected on, so their neighbours' counts and shares take in part of that weight.", "The empty d shell of Ba is projected on for the shares, and not for the counts.", "The d shell of Ba is wide enough to take in part of the neighbours' states, so its weight at the Fermi level can be too high.", "These states are calculated without spin–orbit coupling, which would split Ba 5p.", "The remaining notes are on the crystal's structure and ground state.", "r²SCAN can give a metal moments that are too large, or that the real one lacks, and can choose the wrong order."], "caution": "The crystal's structure or ground state is in some doubt; see the notes after the results.", "values": {"filled_shells": {"Ba 5p": {"electrons_per_atom": 6.0, "centre_eV": -12.34, "lower_mark_eV": -12.6, "upper_mark_eV": -10.8}, "O 2p": {"electrons_per_atom": 4.0, "centre_eV": -5.24, "lower_mark_eV": -8.0, "upper_mark_eV": -1.1}}, "states_at_the_fermi_level_per_eV_per_atom": 0.099, "mean_states_per_eV_per_atom_in_ranges_from_the_fermi_level": {"−1.5 to 0 eV": 0.36, "−0.3 to 0 eV": 0.27, "0 to 0.3 eV": 0.085, "0 to 1.5 eV": 0.38}, "shares_at_the_fermi_level_percent": {"O 2p": 94, "Ba 5d": 4, "the rest": 2}, "states_at_the_fermi_level_per_eV_per_atom_of_its_element": {"Ba 5d": 0.027, "O 2p": 0.11}}, "structure": {"cell": {"a": 7.275, "b": 7.117, "c": 16.844}, "sites": [["Ba", "8c", 0.0484, 0.2445, 0.146], ["O", "8c", 0.0813, 0.6951, 0.5149], ["O", "8c", 0.1416, 0.8369, 0.2229], ["O", "8c", 0.182, 0.0593, 0.3858], ["O", "8c", 0.1146, 0.6544, 0.2107], ["O", "8c", 0.1966, 0.0629, 0.8698], ["O", "8c", 0.1647, 0.5618, 0.5484]], "relaxed_in": "r²SCAN", "starting_structure": "a calculated one from the Materials Project"}, "ground_state": {"method": "r²SCAN", "program": "our DFT code", "energy_above_hull_meV_per_atom": 84, "magnetic_order": "ferrimagnetic", "kind_of_order_is_decided_in_this_method": false}, "notes_on_the_results": {"notes": ["Within 1.5 eV of the Fermi level the density of states, per eV and atom and averaged over about 0.1 eV, is highest (1.01) at +0.85 eV. It stays above half of that from +0.63 to +1.18 eV. Within 1.5 eV of the Fermi level it is lowest (0.000) at the upper end of that range.", "The remaining notes are on the crystal's structure and ground state.", "The crystal's relaxation moved far from the starting structure.", "Started from a learned potential's guess instead, DFT relaxes the crystal into another form, with space group Pbca and 16.20 Å³ per atom, which is 9 meV per atom lower.", "Another structure of this formula, one from the Materials Project in space group Pbca too but with its atoms arranged differently, lies 13 meV per atom below the crystal.", "The crystal's O₂ or O₃ groups have unpaired electrons, which r²SCAN spreads into a band. The superoxides of K, Rb and Cs are really insulators (Kováčik et al., 2012, arXiv:1206.1423), and this crystal may well be one too."]}, "run_times": {"this_property": ["Our DFT code, r²SCAN single point with density of states, 2 runs (56 atoms, 75 k-points, 324-point k-mesh for the density of states, spin-polarised): 8.1 to 9.4 min each on 16 vCPUs (AMD EPYC).", "Of these, the runs added for the analysis of the shells (methods run: r²SCAN) used 2.2 vCPU-hours.", "Of these, the runs added for the analysis of the Fermi level (methods run: r²SCAN) used 2.5 vCPU-hours.", "A calculation may also rest on runs that weren't added for it."]}}